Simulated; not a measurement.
{"formula": "La2WCrC3", "space_group": "Cm", "property": "electric field gradients and quadrupole couplings", "method": {"name": "r²SCAN", "program": "dft", "known_error": "In our tests on 74 crystals, none a known magnet or with a U, 83 quadrupole couplings lay typically 10% from the measured ones, but small ones can be far off, and in four salts with nearly degenerate d orbitals Fe's Mössbauer splittings were mostly 1.6 to 3 times too large."}, "notes": ["The gradients are for atoms at rest. Vzz is the tensor's principal value of largest size. A coupling is the size of eQVzz/h, for the isotope's tabulated quadrupole moment Q (Stone, IAEA, INDC(NDS)-0833, 2021). A site's number counts its element's sites in the structure's order.", "Spin–orbit coupling is left out, which can move the gradients at and beside W. In our tests it moved some heavy elements' by next to nothing, and Bi's in Bi₂Se₃ by over half.", "We haven't compared a gradient at W with measurement, so the known error doesn't cover it.", "The gradients are those of the magnetic state, whose order, uneven filling of the orbitals or slight distortion can give a site a gradient or an asymmetry that the structure's symmetry forbids. Where it makes a site's atoms differ, the largest is given. An NQR line leaves out the hyperfine field of that order, which would split it.", "The remaining notes are on the crystal's structure and ground state.", "r²SCAN puts the magnetic metals Cr, Fe and Co too low in energy beside many of their compounds, so one that has been made can seem unstable, most of all where that element is among its competing phases.", "r²SCAN can give a metal moments that are too large, or that the real one lacks, and can choose the wrong order."], "caution": "Some of these results are doubtful; see the notes after them.", "values": {"sites": {"La1": {"Vzz_1e21_V_per_m2": -18.6, "asymmetry": 0.9, "Vzz_axis": "at 74° to its shortest bond (to C)", "isotope": "139La", "quadrupole_coupling_size_MHz": 92.6, "highest_NQR_line_MHz": 18.1}, "La2": {"Vzz_1e21_V_per_m2": -18.2, "asymmetry": 0.94, "Vzz_axis": "at 85° to its shortest bond (to C)", "isotope": "139La", "quadrupole_coupling_size_MHz": 90.5, "highest_NQR_line_MHz": 17.5}, "W": {"Vzz_1e21_V_per_m2": -46.6, "asymmetry": 0.19}, "Cr": {"Vzz_1e21_V_per_m2": -7.26, "asymmetry": 0.36, "isotope": "53Cr", "quadrupole_coupling_size_MHz": 26.3, "highest_NQR_line_MHz": 13.5}, "C1": {"Vzz_1e21_V_per_m2": -1.53, "asymmetry": 0.9}, "C2": {"Vzz_1e21_V_per_m2": -2.54, "asymmetry": 0.13}, "C3": {"Vzz_1e21_V_per_m2": 0.4, "asymmetry": 0.5}}}, "structure": {"cell": {"a": 12.305, "b": 3.468, "c": 5.967, "beta": 118.38}, "sites": [["La", "2a", 0, 0, 0], ["La", "2a", 0.202, 0, 0.6135], ["W", "2a", 0.4357, 0, 0.477], ["Cr", "2a", 0.763, 0, 0.1098], ["C", "2a", 0.3465, 0, 0.0847], ["C", "2a", 0.6026, 0, 0.8054], ["C", "2a", 0.8501, 0, 0.5094]], "relaxed_in": "r²SCAN", "starting_structure": "a calculated one from the Open Quantum Materials Database"}, "ground_state": {"method": "r²SCAN", "program": "dft", "energy_above_hull_meV_per_atom": 56, "magnetic_order": "antiferromagnetic"}, "notes_on_the_results": {"notes": ["At W, Cr, C1, C2 and C3, a coarser mesh of k-points may change the gradient by up to a quarter, or by 0.04 × 10²¹ V/m² where it is small.", "Where the asymmetry is near 1, Vzz's sign and axis say little."]}, "run_times": {"this_property": ["r²SCAN single point with electric field gradients, 2 runs (14 atoms, spin-polarised): 1.8 min (396 k-points) and 2.5 min (810 k-points) on 16 vCPUs (AMD EPYC)."]}}